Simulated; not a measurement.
{"formula": "Ru2HfSn", "space_group": "Fm-3m", "property": "cell", "units": {"volume": "Å³ per atom", "a": "Å"}, "notes": ["A calculated cell leaves out zero-point and thermal expansion, unless its method names them.", "The starting structure is a calculated one from the Materials Project, with 4 atoms in the primitive cell.", "A method without structure_from relaxed the crystal itself. Its time sums all of its runs on this crystal, with any search of magnetic orders. A method with structure_from starts from that ground state, whose runs its time leaves out, and so does one with relaxed_again_from, which then relaxes the crystal by its own method. Runs on elements and free atoms, which many crystals share, are mostly left out too. Machines differ, so like runs' times can differ severalfold. K-points are counted before symmetry."], "calculated": {"learned potentials": [{"method": "MACE-MPA-0 (a learned potential that was trained on PBE), at its own relaxed structure and not DFT's", "program": "UPET 0.3.1; MACE 0.3.16; ASE 3.30", "calculation": "a look by learned potentials", "values": {"volume": 16.44}, "vCPU_hours": 0.27, "longest_run": "The learned potentials MACE-MPA-0, PET-MAD, PET-OMat and PET-OMATPES, relaxation in each (2 atoms): 31 s on 4 vCPUs (AMD EPYC)", "time_is_shared_with": ["PET-MAD", "PET-OMATPES", "PET-OMat"]}, {"method": "PET-MAD (a learned potential that was trained on r²SCAN), at its own relaxed structure and not DFT's", "program": "UPET 0.3.1; MACE 0.3.16; ASE 3.30", "calculation": "a look by learned potentials", "values": {"volume": 16.29}, "vCPU_hours": 0.27, "longest_run": "The learned potentials MACE-MPA-0, PET-MAD, PET-OMat and PET-OMATPES, relaxation in each (2 atoms): 31 s on 4 vCPUs (AMD EPYC)", "time_is_shared_with": ["PET-OMATPES", "PET-OMat", "MACE-MPA-0"]}, {"method": "PET-OMat (a learned potential that was trained on PBE), at its own relaxed structure and not DFT's", "program": "UPET 0.3.1; MACE 0.3.16; ASE 3.30", "calculation": "a look by learned potentials", "values": {"volume": 16.7}, "vCPU_hours": 0.27, "longest_run": "The learned potentials MACE-MPA-0, PET-MAD, PET-OMat and PET-OMATPES, relaxation in each (2 atoms): 31 s on 4 vCPUs (AMD EPYC)", "time_is_shared_with": ["PET-MAD", "PET-OMATPES", "MACE-MPA-0"]}, {"method": "PET-OMATPES (a learned potential that was trained on r²SCAN), at its own relaxed structure and not DFT's", "program": "UPET 0.3.1; MACE 0.3.16; ASE 3.30", "calculation": "a look by learned potentials", "values": {"volume": 16.39}, "vCPU_hours": 0.27, "longest_run": "The learned potentials MACE-MPA-0, PET-MAD, PET-OMat and PET-OMATPES, relaxation in each (2 atoms): 31 s on 4 vCPUs (AMD EPYC)", "time_is_shared_with": ["PET-MAD", "PET-OMat", "MACE-MPA-0"]}], "the local density approximation": [{"method": "LDA", "program": "our DFT code", "values": {"volume": 15.8, "a": 6.324}, "vCPU_hours": 0.073, "longest_run": "Our DFT code, LDA single point with band energies (4 atoms, 9×9×9 k-mesh, bands at 376 k-points): 12 s on 4 vCPUs (Intel Xeon)"}], "GGAs": [{"method": "AM05", "program": "VASP 6.6.1", "values": {"volume": 16.07, "a": 6.359}}, {"method": "BLYP", "program": "our DFT code", "values": {"volume": 17.49, "a": 6.541}, "vCPU_hours": 0.076, "longest_run": "Our DFT code, BLYP relaxation (4 atoms, 15×15×15 k-mesh, 4 steps): 9 s on 4 vCPUs (AMD EPYC)"}, {"method": "PBE", "program": "VASP 6.6.1", "values": {"volume": 16.73, "a": 6.445}}, {"method": "PBE", "program": "our DFT code", "values": {"volume": 16.75, "a": 6.448}, "vCPU_hours": 0.088, "longest_run": "Our DFT code, PBE relaxation (4 atoms, 15×15×15 k-mesh, 3 steps): 15 s on 4 vCPUs (Intel Xeon)"}, {"method": "PBEsol", "program": "our DFT code", "values": {"volume": 16.16, "a": 6.371}, "vCPU_hours": 0.094, "longest_run": "Our DFT code, PBEsol relaxation (4 atoms, 15×15×15 k-mesh, 4 steps): 16 s on 4 vCPUs (Intel Xeon)"}, {"method": "PBEsol", "program": "VASP 6.6.1", "values": {"volume": 16.15, "a": 6.369}}, {"method": "revPBE", "program": "our DFT code", "values": {"volume": 16.97, "a": 6.476}, "vCPU_hours": 0.096, "longest_run": "Our DFT code, revPBE relaxation (4 atoms, 15×15×15 k-mesh, 2 steps): 12 s on 4 vCPUs (AMD EPYC)"}, {"method": "RPBE", "program": "our DFT code", "values": {"volume": 17.06, "a": 6.487}, "vCPU_hours": 0.071, "longest_run": "Our DFT code, RPBE relaxation (4 atoms, 8×8×8 k-mesh, 5 steps): 10 s on 4 vCPUs (Intel Xeon)"}], "GGAs with dispersion forces": [{"method": "BEEF-vdW", "program": "VASP 6.6.1", "values": {"volume": 16.84, "a": 6.459}}, {"method": "optB86b-vdW", "program": "VASP 6.6.1", "values": {"volume": 16.4, "a": 6.402}}, {"method": "optB88-vdW", "program": "VASP 6.6.1", "values": {"volume": 16.68, "a": 6.438}}, {"method": "PBE+D3", "program": "our DFT code", "values": {"volume": 16.29, "a": 6.388}, "vCPU_hours": 0.088, "longest_run": "Our DFT code, PBE+D3 relaxation (4 atoms, 15×15×15 k-mesh, 4 steps): 18 s on 4 vCPUs (Intel Xeon)"}, {"method": "rev-vdW-DF2", "program": "VASP 6.6.1", "values": {"volume": 16.44, "a": 6.407}}, {"method": "revPBE+D3", "program": "our DFT code", "values": {"volume": 16.1, "a": 6.363}, "vCPU_hours": 0.074, "longest_run": "Our DFT code, revPBE+D3 single point with band energies (4 atoms, 9×9×9 k-mesh, bands at 376 k-points): 9 s on 4 vCPUs (AMD EPYC)"}, {"method": "rVV10", "program": "VASP 6.6.1", "values": {"volume": 17.09, "a": 6.491}}, {"method": "vdW-DF-cx", "program": "VASP 6.6.1", "values": {"volume": 16.2, "a": 6.377}}, {"method": "vdW-DF2", "program": "VASP 6.6.1", "values": {"volume": 17.93, "a": 6.595}}, {"method": "vdW-DF3-opt2", "program": "VASP 6.6.1", "values": {"volume": 16.39, "a": 6.401}}], "meta-GGAs": [{"method": "LAK", "program": "VASP 6.6.1", "values": {"volume": 17.04, "a": 6.484}}, {"method": "MS2", "program": "VASP 6.6.1", "values": {"volume": 16.18, "a": 6.373}}, {"method": "OFR2", "program": "VASP 6.6.1", "values": {"volume": 16.2, "a": 6.376}}, {"method": "r²SCAN", "program": "our DFT code", "values": {"volume": 16.41, "a": 6.403}, "vCPU_hours": 0.1, "longest_run": "Our DFT code, r²SCAN relaxation (4 atoms, 8×8×8 k-mesh, 5 steps): 14 s on 4 vCPUs (AMD EPYC)"}, {"method": "r²SCAN", "program": "VASP 6.6.1", "values": {"volume": 16.38, "a": 6.399}}, {"method": "r²SCAN", "program": "ABINIT 10.8.3", "values": {"volume": 16.41, "a": 6.403}}, {"method": "r²SCAN+D3", "program": "our DFT code", "values": {"volume": 16.21, "a": 6.377}, "vCPU_hours": 0.079, "longest_run": "Our DFT code, r²SCAN+D3 single point (4 atoms, 8×8×8 k-mesh, spin-polarised, light settings): 9 s on 4 vCPUs (AMD EPYC)"}, {"method": "r²SCAN+D4", "program": "our DFT code", "values": {"volume": 16.31, "a": 6.391}, "vCPU_hours": 0.093, "longest_run": "Our DFT code, r²SCAN+D4 relaxation (4 atoms, 15×15×15 k-mesh, 3 steps): 15 s on 4 vCPUs (Intel Xeon)"}, {"method": "r²SCAN+rVV10", "program": "our DFT code", "values": {"volume": 16.25, "a": 6.383}, "vCPU_hours": 0.11, "longest_run": "Our DFT code, r²SCAN+rVV10 single point with band energies (4 atoms, 9×9×9 k-mesh, bands at 132 k-points): 11 s on 4 vCPUs (Intel Xeon)"}, {"method": "SCAN", "program": "VASP 6.6.1", "values": {"volume": 16.18, "a": 6.373}}], "hybrid functionals": [{"method": "B3LYP", "program": "our DFT code", "values": {"volume": 16.9, "a": 6.466}, "vCPU_hours": 1.0, "longest_run": "Our DFT code, B3LYP single point (4 atoms, 7×7×7 k-mesh): 66 s on 16 vCPUs (Intel Xeon)"}, {"method": "HSE06", "program": "our DFT code", "values": {"volume": 16.27, "a": 6.385}, "vCPU_hours": 0.6, "longest_run": "Our DFT code, HSE06 single point (4 atoms, 7×7×7 k-mesh, spin-polarised): 49 s on 16 vCPUs (AMD EPYC)"}, {"method": "HSE06", "program": "VASP 6.6.1", "values": {"volume": 16.18, "a": 6.374}}, {"method": "HSE06+D3", "program": "our DFT code", "values": {"volume": 15.69, "a": 6.308}, "vCPU_hours": 0.74, "longest_run": "Our DFT code, HSE06+D3 single point (4 atoms, 7×7×7 k-mesh, spin-polarised): 61 s on 16 vCPUs (Intel Xeon)"}, {"method": "HSEsol", "program": "our DFT code", "values": {"volume": 15.91, "a": 6.338}, "vCPU_hours": 2.2, "longest_run": "Our DFT code, HSEsol single point (4 atoms, 7×7×7 k-mesh, spin-polarised): 2.3 min on 16 vCPUs (Intel Xeon)"}, {"method": "PBE0", "program": "our DFT code", "values": {"volume": 16.28, "a": 6.386}, "vCPU_hours": 0.66, "longest_run": "Our DFT code, PBE0 single point (4 atoms, 7×7×7 k-mesh, spin-polarised): 58 s on 16 vCPUs (AMD EPYC)"}, {"method": "r²SCAN0", "program": "our DFT code", "values": {"volume": 16.11, "a": 6.364}, "vCPU_hours": 0.69, "longest_run": "Our DFT code, r²SCAN0 single point (4 atoms, 7×7×7 k-mesh, spin-polarised): 55 s on 16 vCPUs (Intel Xeon)"}, {"method": "r²SCANh", "program": "our DFT code", "values": {"volume": 16.28, "a": 6.387}, "vCPU_hours": 0.72, "longest_run": "Our DFT code, r²SCANh relaxation (4 atoms, 7×7×7 k-mesh, 5 steps): 44 s on 16 vCPUs (Intel Xeon)"}]}, "without_a_value": [{"methods": ["revTPSS in VASP"], "why": "Our set-up doesn't run it."}, {"methods": ["r²SCAN-L in VASP"], "why": "Our set-up doesn't run it."}]}